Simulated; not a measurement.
{"formula": "K2MgPd2O6", "space_group": "C2/m", "property": "spin–orbit splittings at the band edges", "method": {"name": "r²SCAN with spin–orbit coupling", "program": "dft", "known_error": "In our tests on 11 semiconductors with no atom heavier than tellurium, r²SCAN's split-off energies were typically 5% under the measured ones (in Carrier and Wei, arXiv:cond-mat/0403409), while its gaps are usually too narrow, and its spin splittings have had only one test against measurement (Sakano et al., arXiv:1205.3005)."}, "notes": ["The bands, and so the gap, were made self-consistent with spin–orbit coupling, with no atom moved.", "The crystal has an inversion, which with time reversal keeps every level twofold, so no band's spins are split.", "Coordinates of k are in the reciprocal axes of the conventional cell.", "The remaining notes are on the crystal's structure and ground state.", "In our tests on compounds of Rh, Ir, Pd, Pt or Au with oxygen or a halogen, the gap in r²SCAN was typically 30 to 50% narrower than HSE06's, which may itself be too wide."], "values": {"r²SCAN_gap_without_the_coupling_eV": 1.93, "r²SCAN_gap_with_the_coupling_eV": 1.93, "valence_top_at": "zone-boundary point k = (0, 1, 0)", "conduction_bottom_at": "near k = (0.65, 0.02, −0.38)", "valence_spin_splitting_meV": 0, "valence_spin_splitting_coefficient_α_eV_Å": 0, "conduction_spin_splitting_meV": 0, "conduction_spin_splitting_coefficient_α_eV_Å": 0}, "structure": {"cell": {"a": 5.273, "b": 9.204, "c": 6.347, "beta": 105.85}, "sites": [["K", "4g", 0, 0.1651, 0], ["Mg", "2c", 0, 0, 0.5], ["Pd", "4h", 0, 0.334, 0.5], ["O", "4i", 0.2858, 0, 0.3299], ["O", "8j", 0.2253, 0.1716, 0.6689]], "relaxed_in": "r²SCAN", "starting_structure": "a guess, made by putting other elements into another crystal's structure, and relaxing or resizing it with learned potentials"}, "ground_state": {"method": "r²SCAN", "program": "dft", "energy_above_hull_meV_per_atom": 0, "magnetic_order": "none"}, "notes_on_the_results": {"notes": ["Without the coupling, neither edge is a threefold level that lies clear of the other bands, so no split-off energy is given."]}, "run_times": {"this_property": ["r²SCAN+SOC single point with band energies (11 atoms, 80 k-points, with a search for the band edges over many further k-points): 12 s on 16 vCPUs (AMD EPYC)."]}}